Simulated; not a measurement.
{"subject": "GaAs with Cd on 6.25% of the Ga sites (1.4×10²¹ cm⁻³)", "series": ["Dopants on 6.25% of the Ga sites of GaAs (1.4×10²¹ cm⁻³)", "Cd on Ga in GaAs"], "host": {"name": "GaAs", "space_group": "F-43m", "conventional_vectors_ang": {"a": [5.668, 0.0, 0.0], "b": [0.0, 5.668, 0.0], "c": [0.0, 0.0, 5.668]}, "about": "Its lattice was relaxed beforehand in our DFT code, with r²SCAN.", "conduction_edge_at": "Γ", "valence_edge_at": "Γ"}, "cell": {"about": "One neutral dopant in a periodic cell with the undoped lattice, so the dopants form an ordered array, all of them substitutional, with no pairs, clusters or compensating defects. It doesn't show whether so much can be dissolved, or how much of it would be active in a real sample. In particular, one neutral dopant can't form a negative DX centre by taking another's electron.", "formula": "Ga15As16Cd", "nearest_dopants_apart_ang": 9.8, "vectors_ang": [[-5.668, 5.668, 5.668], [5.668, -5.668, 5.668], [5.668, 5.668, -5.668]]}, "structure": {"method": "r²SCAN in VASP 6.6.1 (our patched build), on a k-mesh of 3×3×3, through Γ, with our own optimiser. PBEsol first relaxed 6 starts with no symmetry in a cell of 64 atoms: the dopant on its site, with its neighbours moved out or in, with a bond broken in either of two ways, and shaken. r²SCAN then relaxed the lowest few there, each with the symmetry that it nearly had, and the best once more with no symmetry and a bond stretched. The lowest, and up to three others that might be lower at this concentration, were then relaxed in this cell. A form with less symmetry is taken only if it's lower by about 0.03 eV. In r²SCAN, a dopant whose valence differs from the replaced atom's began with a moment, and unless one is given lost it, or was lower without it. A hybrid's own relaxation, which wasn't run, might trap a carrier that this leaves free.", "site": "Ga site, beside 4 As", "point_group": "-43m", "keeps_the_site's_symmetry": true, "dopant's_move_ang": 0.0, "bonds_ang": ["As 2.573", "As 2.573", "As 2.573", "As 2.573"], "the_replaced_atom's_bonds_ang": ["As 2.454", "As 2.454", "As 2.454", "As 2.454"], "atoms_near_the_dopant_ang": ["Cd 0.000 0.000 0.000", "As 1.485 -1.485 -1.485", "As -1.485 1.485 -1.485", "As -1.485 -1.485 1.485", "As 1.485 1.485 1.485", "Ga -0.021 -2.850 2.850", "Ga -0.021 2.850 -2.850", "Ga -2.850 -0.021 2.850", "Ga 2.850 2.850 0.021", "Ga 2.850 0.021 2.850", "Ga -2.850 2.850 -0.021", "Ga 0.022 2.850 2.850", "Ga 0.022 -2.850 -2.850", "Ga 2.850 -0.021 -2.850", "Ga 2.850 -2.850 -0.021", "Ga -2.850 0.022 -2.850", "Ga -2.850 -2.850 0.022"]}, "lattice_strain": {"method": "r²SCAN in VASP 6.6.1 (our patched build): the doped cell's stress, less the undoped cell's and corrected for the plane waves' cutoff and the forces left on its atoms, over the host's stiffness. This is the strain that would free the cell, to first order, averaged over the dopant's orientations. It includes the free carriers' own effect. The bands below are at the undoped lattice, and the gap's further change is the undoped host's under this strain, in r²SCAN.", "known_error": "Against measured lattices, for 17 dopants in Si, Ge, diamond, GaAs, GaSb and two oxides, the median error in the strain over the dopants' density was 0.25 Å³, or 9%, with every sign right, which passed our check. In those oxides, Nb's in SrTiO₃ was 1% too large, and Sn's in In₂O₃ 37% too small. It has no layered host.", "mean_linear_strain_percent": 0.414, "linear_strain_over_the_dopants'_density_ang3": 3.02, "gap's_further_change_eV": -0.099}, "bands": {"method": "Each method is a self-consistent run in VASP 6.6.1 (our patched build) on the structure above, with a Gaussian smearing of 0.08 eV and no spin–orbit coupling. Our own script unfolds its orbitals by projecting them on the host's Bloch states. A doped cell's band edge is where most of the weight of the host's edge state has gone, so the dopant's own states may lie in the gap beyond it. Where the dopant splits degenerate states, an edge or valley is the mean of those that fold onto one k-point of the cell. Changes are from the same cell with no dopant, and an edge's own shift is against the mean potential at the cores of the host's atoms beyond the dopant's neighbours. A share on an atom is that of the weight within all the atoms' spheres. Carriers count as free where over half of their orbital (or 35%, if that gives a whole number of them) lies on the host's few states nearest the edge, or nearly all on its nearest dozen, and the edge itself holds some. Two filled orbitals that share one such state evenly count as one. The plane waves reach 430 eV, with the PAW files As_GW, Cd_GW and Ga_d_GW. The undoped host's Fermi surface for that many carriers comes from fine k-meshes of its primitive cell, in the same method, at 0 K, and gives the rigid bands' values. The unfolded band's shift and slope at 4 pairs of k-points then give the values with the dopant, and those with the same carriers in a uniform background in its place. Those points lie away from the array's Bragg planes, on HSE06's surface for the nearest of 0.5, 1, 2 or 3 carriers in the cell. An ordered array also slows an orbital just by mixing in the host's states that it folds nearby, as a random alloy wouldn't. So the slope is divided by that which the same mixture of up to 14 of the nearest would have in the rigid bands. The Fermi level and the edges keep the array's repulsion between those states, except among nearly level ones, whose mean is taken. The optical mass is ne²/ε₀ωp², with ωp unscreened, so a measured plasma edge lies lower by about √ε∞. It has no enhancement by phonons. None of these functionals has the carriers' dynamical screening, which narrows a real doped crystal's gap, and only the hybrid has part of their exchange. The absorption edge is the lowest vertical transition that the carriers don't block, whether or not it's allowed, with no excitons or band tails. The band that holds no carriers is taken to shift as its edge does. The array folds host states near the valence edge onto each other, and the dopant's self-consistent potential mixes them. The scattering potential is the root-mean-square matrix element between those that first become nearly level, about 0.29 eV from the edge and 0.78 Å⁻¹ apart, times the cell's volume. Where a second band is nearly level at the same wavevector, the mean includes the element with it too, which may be zero by symmetry. In the Born approximation the rate of scattering between them goes as its square. It isn't a mobility, and says nothing of scattering between other states. It's left out where the dopant mixes them strongly with further levels.", "known_error": "The masses missed our check against measured plasma energies: for 10 pairs of host and dopant, HSE06's median error was 32%, and the meta-GGAs' 19 to 34%. In HSE06, Mo in In₂O₃ got no mass, and counts as a miss. P in Ge was within 1%, Sn in In₂O₃ about 10% too light, C in GaAs 45% too heavy, and Nb in SrTiO₃ 65% too light. Two labs' masses for Al in ZnO themselves differ by a factor of 1.8. The rise of the absorption edge, or of the Fermi level over the valence edge, missed our check: for 10 donors in oxides and GaN, HSE06's was always above the measured one, by a median of 0.24 eV, or 82%, and the meta-GGAs' by 0.23 to 0.29 eV. It had the right order in 39 of the 41 pairs of one lab's samples that differ by over 0.05 eV. The gap's narrowing by carriers missed our check: for Si in β-Ga₂O₃ and Zn in GaAs, HSE06 gave only about 12% of that inferred from measurements, and the meta-GGAs about 5%. In our tests on F in ZnO and Al in Si, a cutoff of 620 eV with finer grids moved the meta-GGAs' change of gap, Fermi level and mass by at most 1%. For Al in 54 atoms of Si, a finer k-mesh moved HSE06's by 3%, 1% and under 1%. The array's shape matters. For 147 dopants in two shapes of cell, scaled to one concentration, r²SCAN's change of gap differed by a median of 0.012 eV (28% of it), and for one in ten by over 0.04 eV, or more than its own size. Between two shapes of cell, for 120 donors and acceptors in r²SCAN, the dopant's effect on the Fermi level differed by a median of 0.006 eV (2% of its depth), and for one in ten by over 0.04 eV (9%). Its effect on the mass differed by under 4% of the mass for nine in ten. ", "HSE06, a screened hybrid": {"k_mesh": "2×2×2, shifted off Γ", "spin": "It was run without spin.", "outcome": "Each dopant gives 1 free hole to the host's valence band, or 1.4×10²¹ cm⁻³.", "undoped_gap_eV": 1.3, "gap_change_eV": -0.057, "conduction_edge": {"shift_eV": 0.114, "weight_kept_percent": 94, "on_the_dopant_percent": 1.1}, "valence_edge": {"shift_eV": 0.172, "weight_kept_percent": 93, "on_the_dopant_percent": 3.9}, "next_valleys": [{"band": "conduction", "at": "L", "from_the_edge_when_undoped_eV": 0.414, "change_eV": 0.0}], "free_holes": {"with_the_dopant": {"fermi_level_below_the_valence_edge_eV": 0.318, "fermi_level_below_the_conduction_edge_eV": 1.561, "absorption_edge's_rise_eV": 0.537, "optical_mass_in_electron_masses": 0.436, "unscreened_plasma_energy_eV": 2.08}, "undoped_in_a_uniform_background": {"gap_change_eV": -0.024, "fermi_level_below_the_valence_edge_eV": 0.358, "absorption_edge's_rise_eV": 0.61, "optical_mass_in_electron_masses": 0.424, "unscreened_plasma_energy_eV": 2.11}, "undoped_with_rigid_bands": {"fermi_level_below_the_valence_edge_eV": 0.354, "absorption_edge's_rise_eV": 0.63, "optical_mass_in_electron_masses": 0.423, "unscreened_plasma_energy_eV": 2.11, "states_at_the_fermi_level_per_eV_cm3": 6.2e+21}}, "band_at_the_fermi_surface": {"slope_over_the_undoped_band's": 0.97, "at_each_pair_of_k_points": [0.96, 0.98, 0.97, 0.97], "with_only_the_seven_nearest_put_down_to_the_array": 0.96, "with_the_array's_own_slowing": 0.9, "weight_kept_percent": 78, "on_the_dopant_percent": 5.4, "mostly_in_its_shell": "p", "on_the_replaced_atom_when_undoped_percent": 1.8}, "scattering_potential_for_holes_eV_ang3": 95.0}, "r²SCAN, a meta-GGA": {"k_mesh": "6×6×6, shifted off Γ", "spin": "It was run without spin.", "outcome": "Each dopant gives 1 free hole to the host's valence band, or 1.4×10²¹ cm⁻³.", "gap_change_eV": -0.04, "conduction_edge": {"shift_eV": 0.131, "weight_kept_percent": 94, "on_the_dopant_percent": 1.2}, "valence_edge": {"shift_eV": 0.171, "weight_kept_percent": 92, "on_the_dopant_percent": 4.3}, "next_valleys": [{"band": "conduction", "at": "L", "from_the_edge_when_undoped_eV": 0.411, "change_eV": -0.003}], "free_holes": {"with_the_dopant": {"fermi_level_below_the_valence_edge_eV": 0.308, "fermi_level_below_the_conduction_edge_eV": 1.193, "absorption_edge's_rise_eV": 0.547, "optical_mass_in_electron_masses": 0.45, "unscreened_plasma_energy_eV": 2.05}, "undoped_in_a_uniform_background": {"gap_change_eV": 0.012, "fermi_level_below_the_valence_edge_eV": 0.346, "absorption_edge's_rise_eV": 0.636, "optical_mass_in_electron_masses": 0.434, "unscreened_plasma_energy_eV": 2.09}, "undoped_with_rigid_bands": {"fermi_level_below_the_valence_edge_eV": 0.348, "absorption_edge's_rise_eV": 0.627, "optical_mass_in_electron_masses": 0.43, "unscreened_plasma_energy_eV": 2.1, "states_at_the_fermi_level_per_eV_cm3": 6.4e+21}, "rigid_bands'_change_with_spin_orbit_coupling": {"fermi_level's_depth_eV": 0.102, "optical_mass_percent": 17}}, "band_at_the_fermi_surface": {"slope_over_the_undoped_band's": 0.96, "at_each_pair_of_k_points": [0.95, 0.96, 0.96, 0.96], "with_only_the_seven_nearest_put_down_to_the_array": 0.94, "with_the_array's_own_slowing": 0.88, "weight_kept_percent": 76, "on_the_dopant_percent": 5.9, "mostly_in_its_shell": "p", "on_the_replaced_atom_when_undoped_percent": 1.8}, "scattering_potential_for_holes_eV_ang3": 93.0}, "TASK, a meta-GGA made for band gaps": {"k_mesh": "6×6×6, shifted off Γ", "spin": "It was run without spin.", "outcome": "Each dopant gives 1 free hole to the host's valence band, or 1.4×10²¹ cm⁻³.", "gap_change_eV": -0.048, "conduction_edge": {"shift_eV": 0.145, "weight_kept_percent": 93, "on_the_dopant_percent": 0.9}, "valence_edge": {"shift_eV": 0.193, "weight_kept_percent": 92, "on_the_dopant_percent": 4.4}, "next_valleys": [{"band": "conduction", "at": "L", "from_the_edge_when_undoped_eV": 0.34, "change_eV": -0.006}], "free_holes": {"with_the_dopant": {"fermi_level_below_the_valence_edge_eV": 0.318, "fermi_level_below_the_conduction_edge_eV": 1.808, "absorption_edge's_rise_eV": 0.533, "optical_mass_in_electron_masses": 0.442, "unscreened_plasma_energy_eV": 2.07}, "undoped_in_a_uniform_background": {"gap_change_eV": 0.013, "fermi_level_below_the_valence_edge_eV": 0.362, "absorption_edge's_rise_eV": 0.637, "optical_mass_in_electron_masses": 0.424, "unscreened_plasma_energy_eV": 2.11}, "undoped_with_rigid_bands": {"fermi_level_below_the_valence_edge_eV": 0.364, "absorption_edge's_rise_eV": 0.627, "optical_mass_in_electron_masses": 0.421, "unscreened_plasma_energy_eV": 2.12, "states_at_the_fermi_level_per_eV_cm3": 6.1e+21}}, "band_at_the_fermi_surface": {"slope_over_the_undoped_band's": 0.95, "at_each_pair_of_k_points": [0.94, 0.96, 0.95, 0.95], "with_only_the_seven_nearest_put_down_to_the_array": 0.94, "with_the_array's_own_slowing": 0.87, "weight_kept_percent": 76, "on_the_dopant_percent": 6.1, "mostly_in_its_shell": "p", "on_the_replaced_atom_when_undoped_percent": 1.7}, "scattering_potential_for_holes_eV_ang3": 100.0}, "LAK, a meta-GGA made for gaps and bonding": {"k_mesh": "6×6×6, shifted off Γ", "spin": "It was run without spin.", "outcome": "Each dopant gives 1 free hole to the host's valence band, or 1.4×10²¹ cm⁻³.", "gap_change_eV": -0.07, "conduction_edge": {"shift_eV": 0.119, "weight_kept_percent": 93, "on_the_dopant_percent": 0.9}, "valence_edge": {"shift_eV": 0.189, "weight_kept_percent": 91, "on_the_dopant_percent": 4.7}, "next_valleys": [{"band": "conduction", "at": "L", "from_the_edge_when_undoped_eV": 0.276, "change_eV": 0.004}], "free_holes": {"with_the_dopant": {"fermi_level_below_the_valence_edge_eV": 0.298, "fermi_level_below_the_conduction_edge_eV": 1.633, "absorption_edge's_rise_eV": 0.487, "optical_mass_in_electron_masses": 0.469, "unscreened_plasma_energy_eV": 2.01}, "undoped_in_a_uniform_background": {"gap_change_eV": 0.001, "fermi_level_below_the_valence_edge_eV": 0.34, "absorption_edge's_rise_eV": 0.599, "optical_mass_in_electron_masses": 0.451, "unscreened_plasma_energy_eV": 2.05}, "undoped_with_rigid_bands": {"fermi_level_below_the_valence_edge_eV": 0.342, "absorption_edge's_rise_eV": 0.6, "optical_mass_in_electron_masses": 0.448, "unscreened_plasma_energy_eV": 2.06, "states_at_the_fermi_level_per_eV_cm3": 6.5e+21}}, "band_at_the_fermi_surface": {"slope_over_the_undoped_band's": 0.95, "at_each_pair_of_k_points": [0.95, 0.96, 0.95, 0.95], "with_only_the_seven_nearest_put_down_to_the_array": 0.94, "with_the_array's_own_slowing": 0.87, "weight_kept_percent": 75, "on_the_dopant_percent": 6.4, "mostly_in_its_shell": "p", "on_the_replaced_atom_when_undoped_percent": 1.8}, "scattering_potential_for_holes_eV_ang3": 100.0}, "agreement": "The methods agree on the number of free carriers. At the undoped lattice the gap narrows in HSE06, r²SCAN, TASK and LAK. Against the rigid bands', the optical mass changes by no more than 8% in HSE06, r²SCAN, TASK and LAK."}, "run_times": ["PBEsol relaxation of a doped cell in VASP, 6 runs (64 atoms): 211 to 380 s each on 8 vCPUs (AMD EPYC, Intel Xeon).", "r²SCAN relaxation of a doped cell in VASP, 3 runs (64 atoms): 1,401 to 5,886 s each on 32 vCPUs (AMD EPYC).", "r²SCAN relaxation of a doped cell in VASP (32 atoms): 890 s on 8 vCPUs (Intel Xeon).", "r²SCAN bands of the doped cell in VASP (32 atoms): 665 s on 16 vCPUs (AMD EPYC).", "r²SCAN stress of the doped cell in VASP (32 atoms): 880 s on 16 vCPUs (AMD EPYC).", "r²SCAN stress of the undoped cell in VASP (32 atoms): 564 s on 16 vCPUs (Intel Xeon).", "r²SCAN bands of the undoped cell in VASP (32 atoms): 640 s on 16 vCPUs (AMD EPYC).", "r²SCAN bands of the undoped cell with carriers in a uniform background in VASP (32 atoms): 507 s on 16 vCPUs (Intel Xeon).", "TASK bands of the doped cell in VASP (32 atoms): 797 s on 16 vCPUs (AMD EPYC).", "TASK bands of the undoped cell in VASP (32 atoms): 875 s on 16 vCPUs (AMD EPYC).", "TASK bands of the undoped cell with carriers in a uniform background in VASP (32 atoms): 579 s on 16 vCPUs (AMD EPYC).", "LAK bands of the doped cell in VASP (32 atoms): 842 s on 16 vCPUs (AMD EPYC).", "LAK bands of the undoped cell in VASP (32 atoms): 730 s on 16 vCPUs (AMD EPYC).", "LAK bands of the undoped cell with carriers in a uniform background in VASP (32 atoms): 689 s on 16 vCPUs (AMD EPYC).", "HSE06 bands of the doped cell in VASP (32 atoms): 1,317 s on 32 vCPUs (AMD EPYC).", "HSE06 bands of the undoped cell in VASP (32 atoms): 1,250 s on 32 vCPUs (AMD EPYC).", "HSE06 bands of the undoped cell with carriers in a uniform background in VASP (32 atoms): 1,615 s on 32 vCPUs (AMD EPYC)."]}